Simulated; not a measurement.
{"formula": "KBr", "space_group": "Fm-3m", "property": "sound speeds, the Debye temperature, and rough estimates of the thermal conductivity", "method": {"name": "Christoffel's equation for sound, starting from the crystal as relaxed in optB88-vdW", "program": "VASP 6.6.1", "run_in": "optB88-vdW", "by_quantity": ["Debye temperature, longitudinal speed of sound, transverse speed of sound: optB88-vdW, from the elastic constants"], "in_general": "The elastic constants, from strained cells in the ground state's own method, give the speeds and the Debye temperature. Cahill's model gives the conductivity of a glass, and Slack's formula a rough one for the crystal, with no scattering calculated and the anharmonicity guessed from Poisson's ratio. In our test on 51 measured crystals, with r²SCAN's elastic constants, Slack's was typically off by a factor of 2.6, either way. The ground state's own program gives the stresses. Our own scripts fit the elastic constants to them, and apply the published formulas."}, "values": {"longitudinal_sound_speed_of_a_polycrystal_in_km/s": 3.21, "shear_sound_speed_of_a_polycrystal_in_km/s": 1.78, "Debye_mean_of_the_sound_speeds_in_km/s": 1.88, "highest_sound_speed_in_any_direction_in_km/s": 3.93, "lowest_sound_speed_in_any_direction_in_km/s": 1.32, "acoustic_impedance_of_a_polycrystal_in_MRayl": 9.0, "Debye_temperature_from_the_elastic_constants_in_K": 171, "least_lattice_thermal_conductivity_at_300_K_by_Cahill's_model_in_W/(m_K)": 0.34, "lattice_thermal_conductivity_at_300_K_by_Slack's_formula_in_W/(m_K)": 2.4}, "structure": {"cell": {"a": 6.559}, "sites": [["K", "4a", 0, 0, 0], ["Br", "4b", 0.5, 0.5, 0.5]], "relaxed_in": "optB88-vdW", "starting_structure": "a measured one from the Crystallography Open Database"}, "notes_on_the_results": {"notes": ["Sound, from the elastic constants by VASP's optB88-vdW: in a polycrystal 3.21 km/s lengthwise and 1.78 in shear, from a bulk modulus of 17.1 GPa, a shear modulus of 8.9 GPa and a density of 2.80 g/cm³. Its acoustic impedance is 9.0 MRayl.", "The three waves' speeds in km/s are 3.93, 1.32 and 1.32 along a. Over all directions they range from 1.32 to 3.93.", "Debye temperature: 171 K, from a mean speed of 1.88 km/s, which is over the single crystal's directions and weights the slowest waves most.", "Cahill's model gives 0.34 W/(m K) at 300 K for the conductivity that its lattice would have as a glass, which is roughly the least that it could have.", "Slack's formula gives 2.4 W/(m K) at 300 K, for 2 atoms in the primitive cell and a Grüneisen parameter of 1.65, which is only guessed from Poisson's ratio, 0.28. No scattering of phonons was calculated."]}, "run_times": {"this_calculation": ["The learned potential PET-OMat, finite-difference Hessian to precondition DFT's relaxation, 2 runs (2 atoms): 1 s each on 4 vCPUs (AMD EPYC).", "VASP, optB88-vdW relaxation in a fixed cell for the elastic constants, 2 runs (2 atoms, 7×7×7 k-mesh, 1 step): 16 to 28 s each on 16 vCPUs.", "Together these used 12 vCPU-minutes."]}}